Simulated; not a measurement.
{"formula": "Ca5Pd4Pt", "space_group": "P4/mmm", "property": "optical response and colour of a metal", "method": {"name": "r²SCAN", "program": "dft", "known_error": "In our tests on 21 metals, its reflectance near 633 nm missed the measured one by 4 percentage points in the median, but by 19 to 28 in copper, TiN and AuAl₂, and in an earlier test by 38 in VN."}, "notes": ["The spectrum is that of independent particles, without local fields or spin–orbit coupling. The free electrons' damping isn't calculated, but taken as 0.1 eV. The transitions between bands are smeared by 0.1 eV, and their lifetimes, which would smooth peaks and dips, are left out.", "A reflectance is a flat surface's at normal incidence, and the colour is that of its mirror reflection in daylight. They and ε are means over polarisations. The film is free-standing and has that mean ε, and the sunlight is AM1.5G. The sphere is far smaller than the wavelength, and a value for a range is a mean over photon energy.", "The lowest plasmon is taken as the first energy at which ε₁ rises through zero with an ε₂ under 2, or under 5 if that zero is sharp. The strongest peak of energy loss can lie far higher. Over 8 eV ε₁ often grazes zero, so the plasmon can be many eV wide, and another zero could have counted. Its energy hasn't been tested against measurement."], "structure": {"cell": {"a": 3.499, "c": 17.449}, "sites": [["Ca", "1a", 0, 0, 0], ["Ca", "2g", 0, 0, 0.2011], ["Ca", "2g", 0, 0, 0.4031], ["Pd", "2h", 0.5, 0.5, 0.1005], ["Pd", "2h", 0.5, 0.5, 0.3011], ["Pt", "1d", 0.5, 0.5, 0.5]], "relaxed_in": "r²SCAN", "starting_structure": "a calculated one from the Alexandria database"}, "values": {"unscreened_plasma_energy_of_free_electrons_eV": 4.11, "least_unscreened_plasma_energy_over_polarisations_eV": 3.9, "polarisation_of_plasmon_and_onset": "along c", "lowest_plasmon_eV": 9.89, "interband_onset_eV": null, "reflectance_percent": {"450 nm": 49, "550 nm": 68, "633 nm": 75, "650 nm": 75}, "permittivity_at_633_nm": {"ε1": -13, "ε2": 8.8}, "interband_ε2": {"0.5 eV": 37, "0.75 eV": 41, "1 eV": 62, "1.25 eV": 36, "1.5 eV": 19, "2 eV": 8.0, "3 eV": 5.3, "5 eV": 3.4}, "plasmonic_quality_−ε1/ε2_at_633_nm": 1.4, "colour_CIELAB": {"L*": 86, "a*": 1, "b*": 16, "C*": 16}, "sunlight_absorbed_by_an_opaque_piece_percent": 31, "daylight_through_a_10_nm_film_percent": 46, "width_of_hyperbolic_range_eV": 0.0, "absorption_of_a_small_sphere_in_water_um2_per_um3": {"400 to 700 nm": 37, "700 to 1350 nm": 3.7}, "mean_interband_ε2_from_800_to_2500_nm": 40}, "ground_state": {"method": "r²SCAN", "program": "dft", "energy_above_hull_meV_per_atom": 19, "magnetic_order": "none"}, "notes_on_the_results": {"notes": ["The free electrons' plasma energy is 4.11 eV (3.9 across c and 4.5 along c). The plasmon is given for light polarised along c, where the crystal conducts best. That polarisation's ε₁ first rises through zero at 0.76 eV, but with an ε₂ of 49 that is too damped to count as a plasmon. The lowest zero that is sharp, or has little loss, is the plasmon at 9.89 eV.", "Up to 8 eV, the mean ε₂ of the transitions between bands has local peaks of 62 at 1.0 eV and 5.9 at 6.2 eV. For light polarised along c, the ε₂ of the transitions between bands is already over 1 at 0.3 eV, the lowest energy that is looked at, so no onset is given. A clear window, in which it stays under 1 just above the plasmon, is looked for only where the plasmon lies under 5 eV.", "Between 0.5 and 5 eV, a small sphere of it in water absorbs with its most prominent peak at 3.28 eV, where its cross-section for each volume is 77 μm² per μm³ and ε is −2.1 + 4.0i. The sphere's plasmon needs ε₁ near −3.5 and a small ε₂.", "From 6.22 eV to 6.31 eV, ε₁ is negative for one polarisation and positive for another. But to count as hyperbolic it has to be larger in size than ε₂ in both, and no such range is 0.05 eV wide. Within that stretch it comes nearest at 6.27 eV, where ε is 0.21 + 5.9i across c and −0.24 + 5.9i along c."]}, "run_times": {"this_property": ["r²SCAN single point with independent-particle optics (10 atoms, 324 k-points, 162-point k-mesh for the optics, 183 bands, k·p interpolation between the k-points): 2.6 min on 4 vCPUs (AMD EPYC)."]}}